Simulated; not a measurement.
{"formula": "PrOBr", "space_group": "P4/nmm", "property": "orbital make-up of the electronic states", "method": {"name": "r²SCAN, with Löwdin's projections of the states", "program": "our DFT code", "known_error": "In our tests on 61 crystals, our DFT code and VASP agreed within 0.05 eV on a centre and 1 point on a share nine times in ten, but another choice of orbitals often changes a share by 10 to 60% of itself, and typically moves a centre by 0.1 eV, or by 0.3 for an early metal's d and 0.7 for a metal's p."}, "notes": ["Our DFT code projects the states on free atoms' orbitals, made orthogonal by Löwdin's method, and our own script averages over energy, so counts and shares are approximate.", "A shell's centre is the mean energy of the middle 80% of its filled states, over all its element's atoms, and its marks are the means around their 10% and 90% points. Its count includes its share of the bonds, so a formally empty shell has one too.", "What a shell has below the lowest energy that is counted, as in the 2s bands of N, O and F, is left out, so its count can be short.", "Energies are from the valence-band top, and states are counted down to −12 eV. A shell may have gaps between its marks, so its centre is a mean and needn't be a level. Weight in a distant band can pull a mark far out, and the centre too.", "The shares of the highest filled and the lowest empty state are means over any states that are degenerate with them. Those within 0.3 eV can differ, since a flatter band nearby can outweigh that state.", "The rest of the states lies in shells that aren't named, such as most elements' outer s, or in no orbital, as between the atoms. Most metals' empty p shells aren't projected on, so their neighbours' counts and shares take in part of that weight.", "The d shell of Pr is wide enough to take in part of the neighbours' states, so its weight in the filled states can be too high.", "These states are calculated without spin–orbit coupling, which would split Br 4p.", "The remaining notes are on the crystal's structure and ground state.", "Pr is calculated as trivalent, with its 4f electrons held in the core, so their moment and levels are left out. Its PAW file is pslibrary's, regenerated with an added f projector that was set by agreement with VASP.", "Pr's filled 4f level can really lie above the anions' bands, and narrow the gap greatly.", "The gap in r²SCAN is usually too narrow, unless a real 4f level lies inside it."], "caution": "The crystal's structure or ground state is in some doubt; see the notes after the results.", "values": {"filled_shells": {"Pr 5d": {"electrons_per_atom": 1.3, "centre_eV": -2.05, "lower_mark_eV": -2.9, "upper_mark_eV": -0.9}, "O 2p": {"electrons_per_atom": 4.8, "centre_eV": -1.45, "lower_mark_eV": -2.6, "upper_mark_eV": -0.4}, "Br 4p": {"electrons_per_atom": 5.4, "centre_eV": -1.44, "lower_mark_eV": -2.8, "upper_mark_eV": -0.4}}, "shares_within_0.3_eV_of_the_valence_band_top_percent": {"Br 4p": 54, "O 2p": 42, "Pr 5d": 1, "the rest": 2}, "shares_within_0.3_eV_of_the_conduction_band_bottom_percent": {"Pr 5d": 82, "O 2p": 5, "Br 4p": 1, "the rest": 11}, "shares_of_the_highest_filled_state_percent": {"Br 4p": 54, "O 2p": 44, "Pr 5d": 1, "the rest": 2}, "shares_of_the_lowest_empty_state_percent": {"Pr 5d": 55, "O 2p": 12, "the rest": 33}}, "structure": {"origin_choice": 2, "cell": {"a": 4.088, "c": 7.762}, "sites": [["Pr", "2c", 0.25, 0.25, 0.1546], ["O", "2a", 0.75, 0.25, 0], ["Br", "2c", 0.25, 0.25, 0.6455]], "relaxed_in": "r²SCAN", "starting_structure": "a measured one from the Crystallography Open Database"}, "ground_state": {"method": "r²SCAN", "program": "our DFT code", "energy_above_hull_meV_per_atom": 0, "magnetic_order_without_4f_moments": "none"}, "notes_on_the_results": {"notes": ["The remaining notes are on the crystal's structure and ground state.", "Its volume ends 5% larger than in the measured structure from which it began, which is beyond the usual error."]}, "run_times": {"this_property": ["Our DFT code, r²SCAN single point with density of states (6 atoms, 144 k-points, 1,372-point k-mesh for the density of states): 15 s on 4 vCPUs (AMD EPYC)."]}}